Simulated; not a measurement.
{"formula": "CuNbS3", "space_group": "Cmcm", "property": "optical response and colour of a metal", "method": {"name": "r²SCAN", "program": "dft", "known_error": "In our tests on 21 metals, its reflectance near 633 nm missed the measured one by 4 percentage points in the median, but by 19 to 28 in copper, TiN and AuAl₂, and in an earlier test by 38 in VN."}, "notes": ["The spectrum is that of independent particles, without local fields or spin–orbit coupling. The free electrons' damping isn't calculated, but taken as 0.1 eV. The transitions between bands are smeared by 0.1 eV, and their lifetimes, which would smooth peaks and dips, are left out.", "A reflectance is a flat surface's at normal incidence, and the colour is that of its mirror reflection in daylight. They and ε are means over polarisations. The film is free-standing and has that mean ε, and the sunlight is AM1.5G. The sphere is far smaller than the wavelength, and a value for a range is a mean over photon energy.", "r²SCAN puts the filled d bands of Cu too high, so any transitions from them begin too low, in a true metal by some tenths of an eV.", "The remaining notes are on the crystal's structure and ground state.", "r²SCAN puts Cu's and Ag's filled d levels too high, so such a compound's gap is typically 0.6 to 1.1 eV too narrow, and can close."], "caution": "Some of these results are doubtful; see the notes after them.", "structure": {"cell": {"a": 3.382, "b": 12.629, "c": 7.759}, "sites": [["Cu", "4a", 0, 0, 0], ["Nb", "4c", 0, 0.263, 0.25], ["S", "4c", 0, 0.914, 0.25], ["S", "8f", 0, 0.3389, 0.5674]], "relaxed_in": "r²SCAN", "starting_structure": "a calculated one from the Alexandria database"}, "values": {"unscreened_plasma_energy_of_free_electrons_eV": null, "polarisation_of_plasmon_and_onset": "none, as they are those of the mean ε", "lowest_plasmon_eV": null, "interband_onset_eV": null, "reflectance_percent": {"450 nm": 45, "550 nm": 44, "633 nm": 43, "650 nm": 42}, "permittivity_at_633_nm": {"ε1": 16, "ε2": 12}, "interband_ε2": {"0.5 eV": 6.3, "0.75 eV": 4.6, "1 eV": 6.3, "1.25 eV": 7.6, "1.5 eV": 9.9, "2 eV": 12, "3 eV": 16, "5 eV": 8.4}, "colour_CIELAB": {"L*": 72, "a*": -1, "b*": -1, "C*": 1}, "sunlight_absorbed_by_an_opaque_piece_percent": 58, "daylight_through_a_10_nm_film_percent": 28, "width_of_hyperbolic_range_eV": 0.0, "absorption_of_a_small_sphere_in_water_um2_per_um3": {"400 to 700 nm": 8.7, "700 to 1350 nm": 2.4}, "mean_interband_ε2_from_800_to_2500_nm": 6.8}, "ground_state": {"method": "r²SCAN", "program": "dft", "energy_above_hull_meV_per_atom": 79, "magnetic_order": "none"}, "notes_on_the_results": {"notes": ["In this method it is a semimetal, whose few free carriers depend on how the Fermi level is smeared. Their plasma energy comes out about 1.1 eV (1.0 along a, 0.9 along b and 1.3 along c), which is too rough to count as a value, and the plasmon gets none either.", "Up to 8 eV, the mean ε₂ of the transitions between bands has local peaks of 17 at 2.9 eV and 14 at 3.9 eV. It is already over 1 at 0.3 eV, the lowest energy that is looked at, so no onset is given.", "At 633 nm, depending on the polarisation, it reflects 45% along a, 43% along b and 40% along c, a contrast of 5 points.", "The absorption of a small sphere of it in water has no strong, clear peak between 0.5 and 5 eV, but rises to 43 μm² per μm³ by 5 eV. The sphere's plasmon needs ε₁ near −3.5 and a small ε₂.", "From 4.41 eV to 6.95 eV, ε₁ is negative for one polarisation and positive for another, and that is the widest of several such stretches. But to count as hyperbolic it has to be larger in size than ε₂ in both, and no such range is 0.05 eV wide. Within that stretch it comes nearest at 6.36 eV, where ε is 0.09 + 8.5i along a, 3.4 + 9.1i along b and −2.0 + 5.9i along c.", "The remaining notes are on the crystal's structure and ground state.", "The crystal lies 79 meV per atom above another structure of this formula, one built by analogy with a form of CuTaS₃, in space group Pnma."]}, "run_times": {"this_property": ["r²SCAN single point with independent-particle optics (10 atoms, 400 k-points, 111 bands, k·p interpolation between the k-points): 2.0 min on 4 vCPUs (Intel Xeon)."]}}